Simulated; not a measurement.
{"formula": "Li13In3", "space_group": "Fd-3m", "property": "electric field gradients and quadrupole couplings", "method": {"name": "r²SCAN", "program": "dft", "known_error": "In our tests on 74 crystals, 83 quadrupole couplings of various elements lay typically 10% from the measured ones, and within 25% four times in five, though small ones can be far off."}, "notes": ["The gradients are for atoms at rest. Vzz is the tensor's principal value of largest size. A coupling is the size of eQVzz/h, for the isotope's tabulated quadrupole moment Q (Stone, IAEA, INDC(NDS)-0833, 2021). A site's number counts its element's sites in the structure's order.", "Spin–orbit coupling is left out, which can move the gradients at and beside In. In our tests it moved some heavy elements' by next to nothing, and Bi's in Bi₂Se₃ by over half."], "values": {"sites": {"Li1": {"Vzz_1e21_V_per_m2": 0.0}, "Li2": {"Vzz_1e21_V_per_m2": -0.2, "asymmetry": 0.0, "isotope": "7Li", "quadrupole_coupling_size_MHz": 0.19, "highest_NQR_line_MHz": 0.095}, "Li3": {"Vzz_1e21_V_per_m2": -0.04, "asymmetry": 0.0, "isotope": "7Li", "quadrupole_coupling_size_MHz": 0.042, "highest_NQR_line_MHz": 0.021}, "Li4": {"Vzz_1e21_V_per_m2": 0.14, "asymmetry": 0.39, "isotope": "7Li", "quadrupole_coupling_size_MHz": 0.137, "highest_NQR_line_MHz": 0.07}, "In1": {"Vzz_1e21_V_per_m2": 0.0}, "In2": {"Vzz_1e21_V_per_m2": 7.95, "asymmetry": 0.0, "Vzz_axis": "along ⟨111⟩ (towards a neighbouring Li)", "isotope": "115In", "quadrupole_coupling_size_MHz": 148, "highest_NQR_line_MHz": 24.7}}}, "structure": {"origin_choice": 2, "cell": {"a": 13.284}, "sites": [["Li", "8a", 0.125, 0.125, 0.125], ["Li", "16d", 0.5, 0.5, 0.5], ["Li", "32e", 0.2442, 0.2442, 0.2442], ["Li", "48f", 0.3778, 0.125, 0.125], ["In", "8b", 0.375, 0.375, 0.375], ["In", "16c", 0, 0, 0]], "relaxed_in": "r²SCAN", "starting_structure": "a calculated one from the Materials Project"}, "ground_state": {"method": "r²SCAN", "program": "dft", "energy_above_hull_meV_per_atom": 0, "magnetic_order": "none"}, "notes_on_the_results": {"notes": ["By Löwdin's projections, In2's p orbital along the axis of Vzz holds 1.00 electrons, and the two across it 1.21 each on average. These counts move charge from anions to cations, so they compare only between sites with like neighbours, and to about 0.03 electron. In our tests such counts followed large changes of a gradient, but not always those of about 10%.", "At Li2, Li3 and Li4, a coarser mesh of k-points may change the gradient by up to a quarter, or by 0.04 × 10²¹ V/m² where it is small."]}, "run_times": {"this_property": ["r²SCAN single point with electric field gradients, 2 runs (32 atoms): 6 s (5×5×5 k-mesh) and 8 s (6×6×6 k-mesh) on 16 vCPUs (AMD EPYC).", "r²SCAN single point (32 atoms, 6×6×6 k-mesh): 10 s on 16 vCPUs (AMD EPYC).", "Together these used 6.4 vCPU-minutes."]}}